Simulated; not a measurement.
{"formula": "YCrMnSi2", "space_group": "I-4m2", "property": "optical response and colour of a metal", "method": {"name": "r²SCAN", "program": "dft", "known_error": "In our tests on 21 metals, its reflectance near 633 nm missed the measured one by 4 percentage points in the median, but by 19 to 28 in copper, TiN and AuAl₂, and in an earlier test by 38 in VN."}, "notes": ["The spectrum is that of independent particles, without local fields or spin–orbit coupling. The free electrons' damping isn't calculated, but taken as 0.1 eV. The transitions between bands are smeared by 0.1 eV, and their lifetimes, which would smooth peaks and dips, are left out.", "A reflectance is a flat surface's at normal incidence, and the colour is that of its mirror reflection in daylight. They and ε are means over polarisations. The film is free-standing and has that mean ε, and the sunlight is AM1.5G. The sphere is far smaller than the wavelength, and a value for a range is a mean over photon energy.", "These are the figures of the magnetic order that is given, and can change much with that order. The plasma energy and colour can be far off if the moments are false.", "The lowest plasmon is taken as the first energy at which ε₁ rises through zero with an ε₂ under 2, or under 5 if that zero is sharp. The strongest peak of energy loss can lie far higher. Over 8 eV ε₁ often grazes zero, so the plasmon can be many eV wide, and another zero could have counted. Its energy hasn't been tested against measurement.", "The remaining notes are on the crystal's structure and ground state.", "r²SCAN can give a metal moments that are too large, or that the real one lacks, and can choose the wrong order."], "structure": {"cell": {"a": 4.01, "c": 10.495}, "sites": [["Y", "2a", 0, 0, 0], ["Cr", "2c", 0, 0.5, 0.25], ["Mn", "2d", 0, 0.5, 0.75], ["Si", "4e", 0, 0, 0.3865]], "relaxed_in": "r²SCAN", "starting_structure": "a calculated one from the Alexandria database"}, "values": {"unscreened_plasma_energy_of_free_electrons_eV": 2.26, "least_unscreened_plasma_energy_over_polarisations_eV": 2.2, "polarisation_of_plasmon_and_onset": "none, as they are those of the mean ε", "lowest_plasmon_eV": 16.7, "interband_onset_eV": null, "reflectance_percent": {"450 nm": 50, "550 nm": 49, "633 nm": 50, "650 nm": 50}, "permittivity_at_633_nm": {"ε1": 9.5, "ε2": 21}, "interband_ε2": {"0.5 eV": 11, "0.75 eV": 17, "1 eV": 24, "1.25 eV": 18, "1.5 eV": 17, "2 eV": 20, "3 eV": 15, "5 eV": 8.2}, "colour_CIELAB": {"L*": 75, "a*": 1, "b*": -1, "C*": 1}, "sunlight_absorbed_by_an_opaque_piece_percent": 52, "daylight_through_a_10_nm_film_percent": 23, "width_of_hyperbolic_range_eV": 0.0, "absorption_of_a_small_sphere_in_water_um2_per_um3": {"400 to 700 nm": 12, "700 to 1350 nm": 4.2}, "mean_interband_ε2_from_800_to_2500_nm": 18}, "ground_state": {"method": "r²SCAN", "program": "dft", "energy_above_hull_meV_per_atom": 0, "magnetic_order": "ferrimagnetic"}, "notes_on_the_results": {"notes": ["The free electrons' plasma energy is 2.26 eV (2.2 across c and 2.4 along c). The mean ε₁ first rises through zero at 0.44 eV, but with an ε₂ of 18 that is too damped to count as a plasmon. The lowest zero that is sharp, or has little loss, is the plasmon at 16.70 eV.", "Up to 8 eV, the mean ε₂ of the transitions between bands has local peaks of 24 at 1.0 eV and 21 at 1.9 eV. It is already over 1 at 0.3 eV, the lowest energy that is looked at, so no onset is given. A clear window, in which it stays under 1 just above the plasmon, is looked for only where the plasmon lies under 5 eV.", "At 633 nm, depending on the polarisation, it reflects 48% across c and 52% along c, a contrast of 3 points by the unrounded values.", "The absorption of a small sphere of it in water has no strong, clear peak between 0.5 and 5 eV, but rises to 54 μm² per μm³ by 5 eV. The sphere's plasmon needs ε₁ near −3.5 and a small ε₂.", "From 3.54 eV to 4.96 eV, ε₁ is negative for one polarisation and positive for another, and that is the widest of several such stretches. But to count as hyperbolic it has to be larger in size than ε₂ in both, and no such range is 0.05 eV wide. Within that stretch it comes nearest at 4.40 eV, where ε is 2.3 + 9.3i across c and −3.9 + 9.2i along c."]}, "run_times": {"this_property": ["r²SCAN single point with independent-particle optics (5 atoms, 1,125 k-points, 66 bands, k·p interpolation between the k-points, spin-polarised): 97 s on 4 vCPUs (Intel Xeon)."]}}